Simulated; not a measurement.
{"formula": "Sc2PtGa3", "space_group": "Fmmm", "property": "plasma frequency and Fermi velocity", "method": {"name": "r²SCAN", "program": "The DFT code and BoltzTraP2 26.3.1", "known_error": "In our tests on 28 metals, its plasma frequencies missed the measured ones by 13% in the median and were mostly too high, most of all in the magnets Fe and FeSn, at 1.7 and 2.6 times the measured."}, "notes": ["BoltzTraP2 interpolated the bands from 1213 irreducible k-points. The sums over the Fermi surface are at 300 K, without spin–orbit coupling. The plasma frequency is Drude's, unscreened. All electrons are taken to have one mean free path λ, which isn't calculated. Correlations that make electrons heavier are left out."], "structure": {"cell": {"a": 6.488, "b": 8.61, "c": 14.982}, "sites": [["Sc", "8f", 0.25, 0.25, 0.25], ["Sc", "8g", 0.246, 0, 0], ["Pt", "8i", 0, 0, 0.1675], ["Ga", "8i", 0, 0, 0.3338], ["Ga", "16m", 0, 0.249, 0.083]], "relaxed_in": "r²SCAN", "starting_structure": "a calculated one from the Alexandria database"}, "values": {"plasma_frequency_eV": 3.87, "rms_fermi_velocity_1e5_m_per_s": 4.82, "resistivity_times_mean_free_path_1e-16_ohm_m2": 17.0, "lowest_plasma_frequency_eV": 2.77, "highest_plasma_frequency_eV": 5.12, "resistivity_times_mean_free_path_along_best_axis_1e-16_ohm_m2": 10.2, "resistivity_times_mean_free_path_along_worst_axis_1e-16_ohm_m2": 33.9}, "ground_state": {"method": "r²SCAN", "program": "dft", "energy_above_hull_meV_per_atom": 61, "magnetic_order": "none"}, "notes_on_the_results": {"notes": ["The plasma frequency is 5.12 eV along a, 3.34 along b and 2.77 along c, with a root mean square of 3.87. On their own k-mesh, these sums have 0.43 states per eV and atom at the Fermi level.", "The resistivity times λ is 10.2 × 10⁻¹⁶ Ω m² along a, 20.1 along b and 33.9 along c, with a harmonic mean of 17.0."]}, "run_times": {"this_property": ["r²SCAN single point with band energies, 7 runs (12 atoms, 240 k-points): from 11 s (bands at 77 k-points) to 54 s (bands at 320 k-points) on 16 vCPUs (AMD EPYC), summing to 3.2 min.", "BoltzTraP2, band interpolation and Boltzmann transport, 4 runs (12 atoms, 7 bands): from 4 s (77 irreducible k-points) to 10 s (1,213 irreducible k-points) on 4 vCPUs (AMD EPYC), summing to 25 s.", "Together these used 53 vCPU-minutes."]}}